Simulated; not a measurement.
{"formula": "MnNi2", "space_group": "Cmcm", "property": "plasma frequency and Fermi velocity", "method": {"name": "r²SCAN", "program": "The DFT code and BoltzTraP2 26.3.1", "known_error": "In our tests on 28 metals, its plasma frequencies missed the measured ones by 13% in the median and were mostly too high, most of all in the magnets Fe and FeSn, at 1.7 and 2.6 times the measured."}, "notes": ["BoltzTraP2 interpolated the bands from 3220 irreducible k-points. The sums over the Fermi surface are at 300 K, without spin–orbit coupling. The plasma frequency is Drude's, unscreened. All electrons are taken to have one mean free path λ, which isn't calculated. Correlations that make electrons heavier are left out.", "These are the figures of the magnetic order that is given, and can change much with that order.", "The remaining notes are on the crystal's structure and ground state.", "r²SCAN can give a metal moments that are too large, or that the real one lacks, and can choose the wrong order.", "r²SCAN's large moments on Mn made several metals' volumes over 5% too large in our tests."], "caution": "The crystal's structure or ground state is in some doubt; see the notes after the results.", "structure": {"cell": {"a": 3.435, "b": 10.926, "c": 3.699}, "sites": [["Mn", "4c", 0, 0.09, 0.25], ["Ni", "4c", 0, 0.4132, 0.25], ["Ni", "4c", 0, 0.7517, 0.25]], "relaxed_in": "r²SCAN", "starting_structure": "a calculated one from the Alexandria database"}, "values": {"plasma_frequency_eV": 5.45, "rms_fermi_velocity_1e5_m_per_s": 4.92, "resistivity_times_mean_free_path_1e-16_ohm_m2": 9.82, "lowest_plasma_frequency_eV": 5.07, "highest_plasma_frequency_eV": 6.02, "resistivity_times_mean_free_path_along_best_axis_1e-16_ohm_m2": 7.17, "resistivity_times_mean_free_path_along_worst_axis_1e-16_ohm_m2": 13.4, "spin_polarisation_of_current_percent": 56}, "ground_state": {"method": "r²SCAN", "program": "dft", "energy_above_hull_meV_per_atom": 69, "magnetic_order": "ferromagnetic"}, "notes_on_the_results": {"notes": ["The plasma frequency is 6.02 eV along a, 5.20 along c and 5.07 along b, with a root mean square of 5.45.", "The resistivity times λ is 7.17 × 10⁻¹⁶ Ω m² along a, 10.9 along c and 13.4 along b, with a harmonic mean of 9.82.", "The mean plasma frequency is 4.81 eV for the majority spin and 2.56 eV for the minority spin, which add in squares. In these sums the two spins have 0.17 and 0.37 states per eV and atom, with root-mean-square velocities of 7.82 and 2.78 × 10⁵ m/s. With one relaxation time, the current's spin polarisation is 56%, in favour of the majority spin.", "The remaining notes are on the crystal's structure and ground state.", "Another structure of this formula, one built by analogy with a form of MnPd₂, in space group Pnma, lies 12 meV per atom below the crystal."]}, "run_times": {"this_property": ["r²SCAN single point with band energies, 13 runs (6 atoms, 1,344 k-points, spin-polarised): from 13 s (bands at 170 k-points) to 71 s (bands at 320 k-points) on 16 vCPUs, summing to 4.6 min.", "BoltzTraP2, band interpolation and Boltzmann transport, 3 runs (6 atoms, 13 bands): from 28 s (475 irreducible k-points) to 38 s (1,156 irreducible k-points) on 4 vCPUs (AMD EPYC), summing to 96 s.", "BoltzTraP2, band interpolation and Boltzmann transport (6 atoms, 13 bands, 3,220 irreducible k-points): 63 s on 32 vCPUs (AMD EPYC).", "Together these used 1.9 vCPU-hours."]}}